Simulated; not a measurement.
{"material": "amorphous Si₇₀Al₃₀ oxynitride with 26% N", "nominal_atomic_percent": {"Al": 11.38, "N": 16.14, "O": 45.94, "Si": 26.54}, "how_its_cells_were_made": "The learned potential PET-MAD-S 1.6 cooled 6 melts of about 101 atoms (starting temperature 3900 to 4400 K) at 86 to 97 K/ps, with its pressure corrected to DFT's, to 45% of their starting temperature, and then to 300 K in a few ps. VASP, in r²SCAN+rVV10 without spin, then relaxed each glass's atoms and volume at 0 K. Springs kept the hot anions from pairing. So fast a quench leaves more disorder than a real glass has, and the composition may really crystallise or unmix.", "cells": 6, "density": {"method": "The volume that VASP's r²SCAN+rVV10 gave after the learned potential's quench.", "known_error": "It was 4% from the measured density (root mean square) in 45 oxide glasses and dense films.", "g_per_cm3": 2.73}, "thermal_conductivity": {"method": "Calculated by the harmonic theory of Allen and Feldman, in r²SCAN+rVV10 without spin, by our plane-wave PAW DFT code. That relaxed each cell's atoms again at its volume, to 0.003 eV/Å, and found its force constants by perturbation theory, at 500 eV and Γ. They were interpolated to 4×4×4 wavevectors, with the long-ranged forces of the Born charges. A mode's diffusivity sums its couplings to the others by the heat flux, and we gave that sum's delta function a Gaussian's standard deviation of 1.6 meV, which is four spacings of the lower half of the modes. The modes have Bose–Einstein statistics, and the structure is frozen at every temperature. Anharmonicity, the long free paths of sound waves, any electrons' heat and a film's interfaces are left out.", "known_error": "It usually reads low, and it failed its check on films. For about 55 bulk oxide glasses at room temperature, it gave a median 0.8 of the measured value, and 0.65 to 1.1 for eight in ten. About a quarter of those were measured as diffusivities, which we multiplied by our own heat capacities. For 19 oxide and nitride films the median was 0.8 too, but that range was 0.5 to 1.6, and it predicted the changes between one laboratory's films no better than assuming none. In–Zn and In–Ga–Zn oxides read 0.45 to 0.75, and no oxide of Hf or Zr could be checked. Other temperatures are nearly unchecked, and the cold values can be much lower still, as Si₃N₄'s was at 100 K.", "numerical_tests": "In tests on three to fourteen oxide cells each, other k-points, a higher cutoff or HSE06 moved the value at 300 K by under 2%. Twice the atoms moved Al₂O₃'s by 2%, and SiO₂'s by −1 ± 8%. VASP's force constants, with our own sum, agreed within 3% in two cells.", "cautions": ["Some of these results are doubtful; see the notes after them."], "at_300_k_w_per_m_k": 1.09, "its_standard_error_over_the_cells": 0.03, "by_cell_at_300_k_w_per_m_k": {"1": 1.21, "2": 0.997, "3": 1.02, "4": 1.04, "5": 1.12, "6": 1.13}, "thermal_diffusivity_at_300_k_mm2_per_s": 0.541, "by_temperature_w_per_m_k": {"100 K": 0.462, "150 K": 0.694, "200 K": 0.866, "250 K": 0.992, "300 K": 1.09, "400 K": 1.22, "500 K": 1.3, "600 K": 1.35}, "notes_on_the_results": {"cautions": ["In cell 1, halving or doubling the Gaussian changes the value at 100 K by 11%."]}}, "minimum_thermal_conductivity": {"method": "Cahill and Pohl's formula, for comparison, with the speeds of sound from Voigt's averages of VASP's r²SCAN+rVV10 elastic constants. For those a learned potential proposed how the ions follow a strain.", "known_error": "For about 75 oxides and nitrides, the value at 300 K was a median 1.0 times the measured one, and 0.7 to 1.6 for eight in ten. Such cells' Young's moduli average about a fifth under the measured ones, so the speeds are probably a tenth low.", "longitudinal_and_transverse_speeds_km_per_s": [7.53, 4.33], "at_300_k_w_per_m_k": 1.3, "at_high_temperature_w_per_m_k": 1.7}, "thermodynamics": {"method": "Our harmonic sums over the same r²SCAN+rVV10 modes of our DFT code, at constant volume.", "known_error": "They weren't checked against measurements. They leave out anharmonicity, expansion, the glass transition and the configurational entropy.", "heat_capacity_j_per_g_k": {"100 K": 0.224, "150 K": 0.382, "200 K": 0.52, "250 K": 0.638, "300 K": 0.735, "400 K": 0.882, "500 K": 0.978, "600 K": 1.04}, "vibrational_entropy_at_300_k_j_per_k_and_mole_of_atoms": 12.6, "zero_point_energy_mev_per_atom": 103.0}, "vibrations": {"method": "Our sums over the same harmonic r²SCAN+rVV10 modes and Allen–Feldman diffusivities of our DFT code, with the cells pooled. A participation ratio is 1 where all atoms share a mode's energy equally.", "known_error": "They weren't checked against measurements. In four cells of various glasses, VASP's wavenumbers agreed within about 5 cm⁻¹ (root mean square). So small a cell describes the lowest band poorly, and overstates a localised mode's participation ratio.", "columns": ["per cent of the modes", "their mean diffusivity in mm²/s", "per cent of the conductivity at 300 K", "their mean participation ratio at Γ", "per cent of the infrared intensity at Γ, by the Born charges of every cell"], "by_wavenumber_per_cm": {"0 to 100": [2.9, 1.225, 11.0, 0.38, 0.1], "100 to 200": [10.4, 0.779, 24.2, 0.48, 0.7], "200 to 300": [13.3, 0.629, 23.1, 0.47, 2.3], "300 to 400": [13.4, 0.528, 17.5, 0.48, 4.9], "400 to 500": [11.5, 0.409, 10.1, 0.46, 8.3], "500 to 600": [7.8, 0.36, 5.1, 0.39, 6.1], "600 to 700": [7.6, 0.333, 3.7, 0.35, 7.2], "700 to 800": [8.1, 0.24, 2.3, 0.29, 11.1], "800 to 900": [6.4, 0.188, 1.1, 0.19, 14.2], "900 to 1000": [5.6, 0.17, 0.7, 0.13, 17.3], "1000 to 1100": [7.4, 0.213, 0.8, 0.17, 17.9], "1100 to 1200": [4.7, 0.258, 0.5, 0.13, 8.4], "1200 to 1300": [0.9, 0.132, 0.0, 0.04, 1.5]}}, "dielectric_response": {"method": "Perturbation theory in r²SCAN+rVV10 by our DFT code, on a shifted 2×2×2 mesh, with the ions' part from the harmonic modes at Γ. One soft mode can dominate that part in a cell, so these are medians over every cell.", "known_error": "These weren't themselves checked against measurements. In 356 oxide cells both constants were a median 2% above those of a method in VASP, whose static constant erred by about 25% against measured oxides. That one was 1.6 to 1.8 times too high for five of nine films with much La or Zr, and only 0.4 to 0.6 of the four highest measured constants, those of Nb₂O₅, SrTa₂O₆, LaLuO₃ and a bismuth borate.", "electronic_dielectric_constant": 2.81, "static_dielectric_constant": 6.13, "mean_born_charges_e": {"Al": 2.76, "N": -2.1, "O": -1.77, "Si": 3.18}}, "run_times": ["r²SCAN+rVV10 relaxation, perturbation theory with a field and Allen–Feldman sums in our DFT code, 6 runs (98 to 103 atoms): 226 to 426 s each on 16 vCPUs (AMD EPYC)."]}